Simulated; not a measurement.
{"reaction": "Pt(OAc)2 → Pt(OAc) + OAc", "what": "Loss of OAc from bis(acetato)platinum as a radical, in the gas", "ligands": {"OAc": "acetato"}, "about": "Each species is calculated as one uncharged molecule in vacuum, in its lowest form found, whatever its form in a real solid, liquid or vapour. Molecules are chosen to fill series, and some have never been made.", "series": ["Loss of OAc from M(OAc)2 as a radical, in the gas", "Loss of X from PtX2 as a radical, in the gas"], "method": {"program": "The DFT code, in Gaussian basis sets, with all electrons and scalar relativity (X2C).", "structures": "Shapes, conformers and spins were searched with the learned potential OrbMol-v2. The lowest few of each spin were then relaxed in PBE0-D3(BJ), which also gave the harmonic vibrations. That used x2c-TZVPPall on C and H, and the energies' basis on other atoms.", "energies": "Single points on those structures, each with a search for lower electronic states, in x2c-TZVPPall (quadruple zeta from K on) with added diffuse functions, and with no counterpoise correction. Open shells are unrestricted, and so is a singlet where that lowers it. Each species has the spin that is lowest in ωB97M-V, which is the main method. ωB97M(2) is a double hybrid. Its second-order term can fail badly for a partly filled d shell, above all in the first row.", "CCSD(T)": "On restricted Hartree–Fock orbitals, in x2c-TZVPPall, plus MP2's change on going to x2c-QZVPPall with added diffuse functions. Hf to Hg instead have cc-pwCVTZ-PP and cc-pwCVQZ-PP, with core potentials. The valence is correlated, with any shells just under it, and the rest is frozen. It isn't extrapolated to a complete basis. Where CCSD(T)'s reference wasn't Hartree–Fock's lowest determinant, both runs of MP2 kept that reference, by maximum overlap. ", "thermal_terms": "An ideal gas at 1 bar, of rigid rotors with PBE0-D3(BJ)'s unscaled harmonic vibrations. The entropy of modes under about 100 cm⁻¹ is damped by Grimme's formula. Only one conformer counts, so entropies and free energies of floppy molecules are rough. All the methods share these terms, and the spin–orbit shift.", "charges_and_bond_orders": "Intrinsic charges and spin populations come from the DFT code's own form of intrinsic atomic orbitals, and bond orders are Wiberg–Mayer indices in similar orbitals.", "spin_orbit_coupling": "Its shift is that of self-consistent two-component PBE0, in a triple-zeta basis with spin–orbit core potentials on heavy atoms. A light degenerate radical has its first-order lowering instead, and a free F, Cl or Br atom has its hydride's shift plus that lowering (an atom's from the DFT code's built-in PBE atom)."}, "check_against_measurements": "This reaction counts as unchecked, as the check had too few cases like it. On 30 measured transition metals' bond enthalpies (nearly all to F, Cl or methyl, and none of them to Zr or Hf), ωB97M-V is off by a mean of 18 kJ/mol (4.8%), and passes the marks that were set beforehand.", "check_of_the_search": "Of 139 random reactions that were searched again, with 2.5 times the effort and other random starts, 0 of 263 species and 2 of 32 saddles came out over 4 kJ/mol lower. The largest fall in a barrier was 41 kJ/mol (13%). The reaction enthalpies moved by a mean of 0.1 kJ/mol (0.04%). That leaves out 1 whose repeat hadn't ended.", "doubts": ["Some of these results are doubtful; see the notes after them."], "products_less_reactants": {"enthalpy_at_298_K_kJ_per_mol": {"ωB97M-V": 457.2, "PBE0-D3(BJ)": 448.4, "r²SCAN-D4": 452.3, "ωB97M(2)": 478.1, "CCSD(T)": 474.4}, "agreement": "The 5 values agree on its sign. They span 30 kJ/mol, or 7% of ωB97M-V's.", "its_parts_kJ_per_mol": {"ωB97M-V electronic energy": 471.5, "spin–orbit shift": -1.3, "PBE0-D3(BJ) zero-point energy": -16.4, "heating to 298 K": 3.4}, "PBE0-D3(BJ)_entropy_at_298_K_J_per_mol_K": 219, "ωB97M-V_Gibbs_energy_at_1_bar_kJ_per_mol": {"298 K": 392, "500 K": 347, "700 K": 303}, "D3(BJ)_dispersion's_part_of_PBE0's_value_kJ_per_mol": 7.2}, "the_broken_bond_in_PBE0-D3(BJ)": {"ligand": "OAc", "binds": "by 2 of its 2 possible donor atoms", "distances_Å": {"Pt–O": [2.034, 2.034]}, "sum_of_those_bonds'_orders": 0.86, "ligand's_intrinsic_charge_e": -0.39, "ligand's_Bader_charge_e": -0.45, "electronic_energy_to_part_the_unrelaxed_fragments_kJ_per_mol": 481, "their_relaxation_afterwards_kJ_per_mol": {"the rest": -12, "the ligand": -5}}, "ceilings_on_the_rate": {"method": "A rough ceiling, as no path was searched: the equilibrium constant, times the rate at which the two products would rejoin if every collision of hard spheres 5 Å across did so, and at most kT/h. A barrier to rejoining, a change of spin or the need to line up makes the real rate lower, perhaps by powers of ten. It's the forward rate alone, in the high-pressure limit, so a small molecule at a reactor's pressure can be far slower, and a surface far faster. The rates aren't checked against measurements, and an error of 10 kJ/mol changes one 8-fold at 300 °C. The methods share their entropies, whose error can be tenfold too, and isn't in the spread.", "200 °C": {"log10_of_the_rate_per_s": {"ωB97M-V": -29.2, "PBE0-D3(BJ)": -28.3, "r²SCAN-D4": -28.7, "ωB97M(2)": -31.6, "CCSD(T)": -31.1}, "spread_across_methods_in_powers_of_ten": 3.3, "in_ωB97M-V": {"set_by": "the products' parting", "ΔH_kJ_per_mol": 456, "log10_of_the_prefactor_of_exp(−ΔH/RT)_per_s": 21.1}}, "300 °C": {"log10_of_the_rate_per_s": {"ωB97M-V": -20.5, "PBE0-D3(BJ)": -19.7, "r²SCAN-D4": -20.0, "ωB97M(2)": -22.4, "CCSD(T)": -22.0}, "spread_across_methods_in_powers_of_ten": 2.7, "in_ωB97M-V": {"set_by": "the products' parting", "ΔH_kJ_per_mol": 455, "log10_of_the_prefactor_of_exp(−ΔH/RT)_per_s": 21.0}}, "400 °C": {"log10_of_the_rate_per_s": {"ωB97M-V": -14.3, "PBE0-D3(BJ)": -13.6, "r²SCAN-D4": -13.9, "ωB97M(2)": -15.9, "CCSD(T)": -15.6}, "spread_across_methods_in_powers_of_ten": 2.3, "in_ωB97M-V": {"set_by": "the products' parting", "ΔH_kJ_per_mol": 454, "log10_of_the_prefactor_of_exp(−ΔH/RT)_per_s": 20.9}}}, "species": [{"species": "Pt(OAc)2", "name": "bis(acetato)platinum", "formula": "C4H6O4Pt", "spin": "singlet", "spins_tried": ["singlet", "triplet"], "starts_relaxed": {"by the learned potential": 38, "by DFT, until clearly higher": 3}, "in_PBE0-D3(BJ)": {"bonds_to_the_centre": [{"ligand": "OAc", "count": 2, "binds": "by 2 of its 2 possible donor atoms", "distances_Å": {"Pt–O": [2.034, 2.034]}, "sum_of_those_bonds'_orders": 0.86, "ligand's_intrinsic_charge_e": -0.39}], "angles_degrees": {"O–Pt–O": [63, 117, 180]}, "centre's_charge_e": {"intrinsic": 0.77, "Bader": 0.91}, "dipole_moment_D": 0.0, "highest_filled_level_eV": -7.0, "orbital_gap_eV": 5.63, "zero_point_energy_kJ_per_mol": 274.0, "entropy_at_298_K_J_per_mol_K": 411, "strongest_harmonic_infrared_bands_[cm⁻¹,km/mol]": [[404, 77], [719, 209], [1442, 134], [1462, 46], [1551, 916]], "atoms_Å": "Pt 0.000 0.000 0.000; O 0.078 1.528 -1.340; C 1.310 1.307 -1.548; C 2.122 2.134 -2.469; O 1.798 0.339 -0.888; H 1.501 2.511 -3.279; H 2.958 1.554 -2.856; H 2.520 2.987 -1.915; O -0.078 -1.528 1.340; C -1.310 -1.307 1.548; C -2.123 -2.132 2.470; O -1.798 -0.339 0.888; H -2.952 -1.548 2.863; H -1.500 -2.517 3.274; H -2.529 -2.980 1.913"}}, {"species": "Pt(OAc)", "name": "(acetato)platinum", "formula": "C2H3O2Pt", "spin": "doublet", "⟨S²⟩_in_ωB97M-V": 0.769, "spins_tried": ["doublet", "quartet"], "starts_relaxed": {"by the learned potential": 30, "by DFT, until clearly higher": 10}, "in_PBE0-D3(BJ)": {"bonds_to_the_centre": [{"ligand": "OAc", "count": 1, "binds": "by 2 of its 2 possible donor atoms", "distances_Å": {"Pt–O": [2.132, 2.133]}, "sum_of_those_bonds'_orders": 0.93, "ligand's_intrinsic_charge_e": -0.43}], "angles_degrees": {"O–Pt–O": [61]}, "centre's_charge_e": {"intrinsic": 0.43, "Bader": 0.46}, "centre's_intrinsic_spin_population": 0.76, "dipole_moment_D": 0.09, "highest_filled_level_eV": -6.5, "orbital_gap_eV": 3.4, "zero_point_energy_kJ_per_mol": 132.6, "entropy_at_298_K_J_per_mol_K": 345, "strongest_harmonic_infrared_bands_[cm⁻¹,km/mol]": [[701, 47], [1447, 75], [1464, 31], [1516, 185], [1547, 201]], "atoms_Å": "Pt 0.000 0.000 0.000; O 0.209 0.469 -2.070; C 1.444 0.207 -2.009; C 2.319 0.365 -3.205; O 1.924 -0.171 -0.902; H 3.143 -0.343 -3.165; H 1.739 0.238 -4.117; H 2.734 1.375 -3.196"}}, {"species": "OAc", "name": "the neutral radical of the acetato ligand", "formula": "C2H3O2", "smiles": "CC([O])=O", "spin": "doublet", "⟨S²⟩_in_ωB97M-V": 0.757}], "notes_on_the_results": {"doubts": ["The DFT code warned of OAc in CCSD(T) (other roots, reference not lowest), so that method's value is less sure."]}, "run_times": ["search over shapes, conformers and spins, with the learned potential OrbMol-v2, 3 runs (7 to 15 atoms): 19 to 92 s each on 4 vCPUs (AMD EPYC, Intel Xeon).", "PBE0-D3(BJ) relaxations and vibrations, in the DFT code (15 atoms): 568 s on 8 vCPUs (AMD EPYC).", "single points in four functionals, with PBE0's charges and bond orders, in the DFT code (15 atoms): 566 s on 8 vCPUs (AMD EPYC).", "PBE0-D3(BJ) relaxations and vibrations, in the DFT code, 2 runs (7 to 8 atoms): 73 to 2,199 s each on 4 vCPUs (AMD EPYC).", "single points in four functionals, with PBE0's charges and bond orders, in the DFT code, 2 runs (7 to 8 atoms): 21 to 334 s each on 4 vCPUs (AMD EPYC).", "PBE0 single points without and with spin–orbit coupling, in the DFT code (15 atoms): 30 s on 8 vCPUs (AMD EPYC).", "CCSD(T) in a triple-zeta basis, and MP2 in a quadruple-zeta one, in the DFT code, 2 runs (8 to 15 atoms): 346 to 973 s each on 16 vCPUs (AMD EPYC).", "PBE0 single points without and with spin–orbit coupling, in the DFT code, 2 runs (7 to 8 atoms): 17 to 75 s each on 4 vCPUs (AMD EPYC).", "CCSD(T) in a triple-zeta basis, and MP2 in a quadruple-zeta one, in the DFT code, 2 runs (7 atoms): 58 to 77 s each on 8 vCPUs (AMD EPYC, Intel Xeon).", "PBE0-D3(BJ) single points of the two unrelaxed fragments, in the DFT code (8 atoms): 29 s on 4 vCPUs (AMD EPYC)."]}